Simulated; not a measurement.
{"formula": "Rb2KCrH6", "space_group": "Fm-3m", "property": "electric field gradients and quadrupole couplings", "method": {"name": "r²SCAN", "program": "dft", "known_error": "In our tests on 74 crystals, none a known magnet or with a U, 83 quadrupole couplings lay typically 10% from the measured ones, but small ones can be far off, and in four salts with nearly degenerate d orbitals Fe's Mössbauer splittings were mostly 1.6 to 3 times too large."}, "notes": ["The gradients are for atoms at rest. Vzz is the tensor's principal value of largest size. A coupling is the size of eQVzz/h, for the isotope's tabulated quadrupole moment Q (Stone, IAEA, INDC(NDS)-0833, 2021).", "The gradients are those of the magnetic state, whose order, uneven filling of the orbitals or slight distortion can give a site a gradient or an asymmetry that the structure's symmetry forbids. Where it makes a site's atoms differ, the largest is given. An NQR line leaves out the hyperfine field of that order, which would split it.", "Our tests had no ²H.", "The remaining notes are on the crystal's structure and ground state.", "r²SCAN can choose the wrong magnetic order, or give one to a crystal that really has none."], "caution": "The crystal's structure or ground state is in some doubt; see the notes after the results.", "values": {"sites": {"Rb": {"Vzz_1e21_V_per_m2": 0.005, "asymmetry": 0.0, "isotope": "87Rb", "quadrupole_coupling_size_MHz": 0.018, "highest_NQR_line_MHz": 0.009}, "K": {"Vzz_1e21_V_per_m2": 0.009, "asymmetry": 0.0, "isotope": "39K", "quadrupole_coupling_size_MHz": 0.013, "highest_NQR_line_MHz": 0.007}, "Cr": {"Vzz_1e21_V_per_m2": 0.0}, "H": {"Vzz_1e21_V_per_m2": 0.73, "asymmetry": 0.0, "Vzz_axis": "along ⟨100⟩ (towards a neighbouring Cr)", "isotope": "2H", "quadrupole_coupling_size_MHz": 0.051, "highest_NQR_line_MHz": 0.038}}}, "structure": {"cell": {"a": 8.662}, "sites": [["Rb", "8c", 0.25, 0.25, 0.25], ["K", "4a", 0, 0, 0], ["Cr", "4b", 0.5, 0.5, 0.5], ["H", "24e", 0.2981, 0, 0]], "relaxed_in": "r²SCAN", "starting_structure": "a calculated one from the Alexandria database"}, "ground_state": {"method": "r²SCAN", "program": "dft", "energy_above_hull_meV_per_atom": 0, "magnetic_order": "antiferromagnetic"}, "notes_on_the_results": {"notes": ["Among the atoms of H, Vzz lies along 3 different directions.", "The remaining notes are on the crystal's structure and ground state.", "Without a U, the gap in r²SCAN of a compound with moments on an open d shell can be several times too narrow."]}, "run_times": {"this_property": ["r²SCAN single point with electric field gradients (20 atoms, 108 k-points, spin-polarised): 11 s on 16 vCPUs (Intel Xeon)."]}}